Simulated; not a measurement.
{"title": "P (second layer) + Si (top layer) → P (top layer) + Si (second layer), on Si(001)-2×1, strained by +1.5% in its plane", "sort": "direct exchange between the top two layers", "process": "epitaxy on Si from the vapour, or its doping, pretreatment or contamination", "equation": "P (second layer) + Si (top layer) → P (top layer) + Si (second layer)", "surface": "Si(001)-2×1, strained by +1.5% in its plane: rows of dimers, eight to a cell. It is clean.", "series": [{"series": "direct exchange between the top two layers, as the strain changes (dopant: P; crystal: Si; face: (001)-2×1; cover: none)", "what_changes": "the strain", "here": "strained by +1.5% in its plane"}, {"series": "direct exchange between the top two layers, as the dopant changes (crystal: Si; face: (001)-2×1; cover: none; strain: strained by +1.5% in its plane)", "what_changes": "the dopant", "here": "P"}], "method": {"slab": "The slab has 7 atomic layers, and was built, before its strain, at the bulk's r²SCAN+rVV10 lattice constants. Its lowest two layers are held, as is the underside's ending of H. The top's reconstruction and cover were chosen, and weren't tested against others. For this record DFT relaxed all but the 64 held atoms of the slab's 144 (Si₁₁₁PH₃₂), in a periodic cell of 15.61 by 15.61 Å at 90° (2.44 nm²) that is 22.5 Å high.", "dft": "Plane-wave PAW DFT in our DFT code, with a cutoff of 510 eV (around which the plane waves fade out), the single k-point (0.25, 0.25), Gaussian smearing of 0.02 eV and a dipole correction. Structures were converged on r²SCAN+rVV10's own forces, to 0.03 eV/Å unless a doubt says otherwise, by our optimiser, in which a learned potential only chooses the next point. Each energy is then a single point with a search for lower electronic states, magnetic ones included. The values in HSE06-D3(BJ), rev-vdW-DF2 and RPBE are such single points on r²SCAN+rVV10's structures, and not those methods' own minima or saddles. RPBE has no dispersion term, so can put a state that dispersion binds, as it does a large adsorbed molecule, far too high.", "search": "Paths were searched with the potential PET-MAD (PET-MAD-S 1.6, learned from r²SCAN without spin), with D3(BJ) added. It relaxed 32 chains of images to 2 given ends, and found 32 paths, repeats included. 3 of the lowest paths were then tried in DFT. The record gives one that runs downhill from the gas if there is one, and otherwise the lowest, preferring those without side reactions. Each saddle has a negative curvature in DFT, and was followed down on both sides. A lower path, or another reaction altogether, may exist.", "zero_point_terms": "They are harmonic, from the vibrations of 7 atoms at and around the reacting bonds, with all the others held. Each is for r²SCAN+rVV10's own states, and needn't suit a method whose value is between others.", "warnings": "The optimiser's points go through the program's interface for dynamics, which can warn of a trajectory's energy whenever the search jumps to an unrelated structure. A real change of electronic state at a given structure shows against its single point, and is then listed as a doubt."}, "known_errors": ["This sort of step hasn't been checked against measurements. Where 17 of our saddles' energies from the gas were set against experiments, mostly for small molecules on silicon and metals, r²SCAN+rVV10 was off by 0.38 eV on average (70% of their mean size), and too low in 16. On the same structures the error was 0.30 eV (55%) in rev-vdW-DF2, 0.28 eV (51%) in RPBE.", "In 94 random steps of this kind, a second search with two to four times the tries found a path more than 0.1 eV lower, or one with no barrier, in 6, where barriers averaged 1.0 eV. Six slower ones hadn't ended, and neither search can find a mechanism that wasn't among its routes.", "On our structures, mostly of non-metals, VASP's single points repeated 133 of r²SCAN+rVV10's barriers to 0.008 eV on average (1% of their mean size), and 159 reaction energies to 0.012 eV (1%). A finer k-mesh moved such values by under 0.01 eV on average (under 1%), and by 0.17 eV at most.", "Energies are electronic ones, extrapolated to no smearing, with no zero-point, thermal or entropy terms and no spin–orbit coupling. They hold for this slab and coverage, and the slab's size wasn't varied for this case."], "doubts": ["Some of these results are doubtful; see the notes after them."], "reacting_bonds": {"site_and_mechanism": "the two bonded atoms swap places directly, with no adatom or vacancy to help"}, "outcome": "Three saddles were found on the path.", "values": [{"quantity": "barrier", "definition": "The energy of saddle 2 less that of the surface before the step. It's the path's largest rise from a minimum to a later saddle. In HSE06-D3(BJ), rev-vdW-DF2 and RPBE, another of the path's saddles or minima gives a larger value, which is the one given.", "eV": {"r²SCAN+rVV10": 1.47, "HSE06-D3(BJ)": 1.63, "rev-vdW-DF2": 1.41, "RPBE": 1.35}, "agreement": "The slab's 3 methods with dispersion span 0.22 eV, or 15% of r²SCAN+rVV10's value.", "zero_point_term_to_add_eV": {"r²SCAN+rVV10": -0.03}}, {"quantity": "reverse barrier", "definition": "The energy of saddle 2 less that of the path's end. It's the largest such rise on the way back from the path's end. In HSE06-D3(BJ), rev-vdW-DF2 and RPBE, another of the path's saddles or minima gives a larger value, which is the one given.", "eV": {"r²SCAN+rVV10": 2.22, "HSE06-D3(BJ)": 2.33, "rev-vdW-DF2": 1.97, "RPBE": 1.96}, "agreement": "The slab's 3 methods with dispersion span 0.36 eV, or 16% of r²SCAN+rVV10's value.", "zero_point_term_to_add_eV": {"r²SCAN+rVV10": -0.05}}, {"quantity": "reaction energy", "definition": "The energy of the path's end less that of the surface before the step. It's negative where the step releases energy. The product is the minimum in which this path ends, and may not be the lowest.", "eV": {"r²SCAN+rVV10": -0.75, "HSE06-D3(BJ)": -0.7, "rev-vdW-DF2": -0.57, "RPBE": -0.6}, "agreement": "The slab's 3 methods with dispersion agree on the sign, and span 0.18 eV, or 24% of r²SCAN+rVV10's value. RPBE, without dispersion, has the same sign as r²SCAN+rVV10.", "zero_point_term_to_add_eV": {"r²SCAN+rVV10": 0.02}}], "rate_constants": {"about": "log₁₀ of rates in s⁻¹ over one saddle at one site, by harmonic transition-state theory. Each takes its method's energies, and r²SCAN+rVV10's quantum vibrations of the atoms that the zero-point terms cover, with those under 50 cm⁻¹ raised to that. The spread is that of the methods with dispersion. It isn't the whole error, since tunnelling, other paths, anharmonic motion and the other atoms' entropy are left out. None is given where a barrier is too low for the theory, or from a molecule that the method binds by under 3kT. They haven't been checked against measurements, and aren't rates of growth or etching.", "tables": [{"of": "From the surface before the step over saddle 2. In rev-vdW-DF2 another saddle or minimum gives a larger rise, so there the step is probably slower.", "rates": [{"celsius": 400, "log10_per_second": {"r²SCAN+rVV10": 2.3, "HSE06-D3(BJ)": 1.3, "rev-vdW-DF2": 3.2, "RPBE": 3.3}, "spread_in_decades": 1.9}, {"celsius": 600, "log10_per_second": {"r²SCAN+rVV10": 4.9, "HSE06-D3(BJ)": 4.0, "rev-vdW-DF2": 5.5, "RPBE": 5.6}, "spread_in_decades": 1.5}, {"celsius": 800, "log10_per_second": {"r²SCAN+rVV10": 6.4, "HSE06-D3(BJ)": 5.7, "rev-vdW-DF2": 6.9, "RPBE": 7.0}, "spread_in_decades": 1.2}, {"celsius": 1000, "log10_per_second": {"r²SCAN+rVV10": 7.5, "HSE06-D3(BJ)": 6.9, "rev-vdW-DF2": 7.9, "RPBE": 8.0}, "spread_in_decades": 1.0}]}, {"of": "Backwards from the path's end over saddle 2. In rev-vdW-DF2 another saddle or minimum gives a larger rise, so there the step is probably slower.", "rates": [{"celsius": 400, "log10_per_second": {"r²SCAN+rVV10": -2.9, "HSE06-D3(BJ)": -3.6, "rev-vdW-DF2": -0.7, "RPBE": -0.8}, "spread_in_decades": 2.9}, {"celsius": 600, "log10_per_second": {"r²SCAN+rVV10": 0.9, "HSE06-D3(BJ)": 0.4, "rev-vdW-DF2": 2.6, "RPBE": 2.5}, "spread_in_decades": 2.2}, {"celsius": 800, "log10_per_second": {"r²SCAN+rVV10": 3.3, "HSE06-D3(BJ)": 2.9, "rev-vdW-DF2": 4.7, "RPBE": 4.6}, "spread_in_decades": 1.8}, {"celsius": 1000, "log10_per_second": {"r²SCAN+rVV10": 4.9, "HSE06-D3(BJ)": 4.6, "rev-vdW-DF2": 6.1, "RPBE": 6.0}, "spread_in_decades": 1.5}]}]}, "notes": ["Where two minima follow each other on the path, the saddle between them wasn't located. They can differ in conformation or in bonding.", "HSE06-D3(BJ)'s values are less sure, since the program warned of the surface before the step, saddle 1, saddle 2 and saddle 3 (dispersion reference change, gap may close)."], "states": {"about": "All of these are r²SCAN+rVV10's, unless a key names another method. An atom's number is its place in the cell, and a bonded neighbour is any atom within about 1.3 times the sum of the covalent radii, which at a saddle can be a mere contact. Energies count from the surface before the step, with any arriving gas far away. An imaginary wavenumber is from DFT's curvature along a direction that the optimiser's model gave, so its size is a lower limit. Bader's charges are left out where their basins were doubtful, and on a slab with covalent bonds between like atoms, where their signs can mislead. Löwdin's are on another scale, and are too positive by the electrons that their orbitals miss, as their mean shows. Atoms' moments are Hirshfeld's. A slab's gap and edges are those of the whole thin slab at its k-points, surface states and underside included, so they aren't the material's own. Those points omit Γ, so they can overstate even the slab's gap, and serve only to compare states. The dipole is the whole cell's, and is positive where its positive end is on top.", "in_order": [{"state": "the surface before the step", "is": "a minimum", "energy_eV": 0.0, "bonded_neighbours_Å": {"P23": "Si11 2.30, Si39 2.32, Si38 2.39, Si7 2.41", "Si11": "P23 2.30, Si27 2.32, Si12 2.33"}, "loewdin_charges_e": {"P23": 0.02, "Si11": 0.24, "mean of all atoms": 0.04}, "moments_muB": {"cell": 1.0, "Si8": 0.21, "Si11": 0.15, "Si3": 0.12, "Si16": 0.11}, "gap_eV": {"r²SCAN+rVV10": 0.26, "HSE06-D3(BJ)": 0.41}, "band_edges_from_the_vacuum_eV": {"r²SCAN+rVV10": {"highest_filled": -5.11, "lowest_empty": -4.85}, "HSE06-D3(BJ)": {"highest_filled": -5.07, "lowest_empty": -4.66}}, "dipole_e_Å": -0.4}, {"state": "the path's start", "is": "a minimum", "energy_eV": 0.0}, {"state": "saddle 1", "is": "a saddle", "energy_eV": 0.91, "imaginary_wavenumber_per_cm": 124, "bonded_neighbours_Å": {"P23": "Si7 2.20, Si11 2.27, Si38 2.36", "Si11": "P23 2.27, Si27 2.40, Si12 2.41, Si39 2.49"}, "loewdin_charges_e": {"P23": -0.04, "Si11": 0.18, "mean of all atoms": 0.04}, "moments_muB": {"cell": 1.0, "Si8": 0.46, "Si7": -0.17, "P23": 0.17}, "gap_eV": {"r²SCAN+rVV10": 0.31, "HSE06-D3(BJ)": 0.64}, "dipole_e_Å": -0.38, "other_bonds_since_the_reactants": "Si11–Si39 formed, and P23–Si39 parted"}, {"state": "intermediate 1", "is": "a minimum", "energy_eV": 0.41, "other_bonds_since_the_reactants": "Si11–Si39 formed, and P23–Si39 parted"}, {"state": "intermediate 2", "is": "a minimum", "energy_eV": 1.36, "other_bonds_since_the_reactants": "Si11–Si38 and Si11–Si39 formed, and Si11–Si12, P23–Si38 and P23–Si39 parted"}, {"state": "saddle 2", "is": "a saddle", "energy_eV": 1.47, "imaginary_wavenumber_per_cm": 53, "bonded_neighbours_Å": {"P23": "Si7 2.20, Si11 2.26", "Si11": "P23 2.26, Si39 2.44, Si38 2.47, Si27 2.58"}, "loewdin_charges_e": {"P23": -0.11, "Si11": 0.17, "mean of all atoms": 0.04}, "moments_muB": {"cell": 1.0, "P23": 0.5, "Si4": 0.16}, "gap_eV": {"r²SCAN+rVV10": 0.4, "HSE06-D3(BJ)": 0.72}, "dipole_e_Å": -0.29, "other_bonds_since_the_reactants": "Si11–Si38 and Si11–Si39 formed, and Si11–Si12, P23–Si38 and P23–Si39 parted"}, {"state": "intermediate 3", "is": "a minimum", "energy_eV": 1.23, "other_bonds_since_the_reactants": "Si11–Si38, Si11–Si39, Si12–P23 and Si12–Si39 formed, and P23–Si38 and P23–Si39 parted"}, {"state": "intermediate 4", "is": "a minimum", "energy_eV": 1.16, "other_bonds_since_the_reactants": "Si11–Si38, Si11–Si39, Si12–P23 and Si12–Si39 formed, and P23–Si38 and P23–Si39 parted"}, {"state": "saddle 3", "is": "a saddle", "energy_eV": 1.39, "imaginary_wavenumber_per_cm": 118, "bonded_neighbours_Å": {"P23": "Si11 2.25, Si12 2.36, Si7 2.36", "Si11": "P23 2.25, Si39 2.35, Si38 2.44, Si7 2.51, Si12 2.92"}, "loewdin_charges_e": {"P23": -0.06, "Si11": 0.15, "mean of all atoms": 0.04}, "moments_muB": {"cell": 1.0, "Si8": 0.4, "Si3": 0.39, "Si4": -0.32}, "gap_eV": {"r²SCAN+rVV10": 0.29, "HSE06-D3(BJ)": 0.59}, "dipole_e_Å": -0.2, "other_bonds_since_the_reactants": "Si7–Si11, Si11–Si38, Si11–Si39, Si12–P23 and Si12–Si39 formed, and Si11–Si27, P23–Si38 and P23–Si39 parted"}, {"state": "intermediate 5", "is": "a minimum", "energy_eV": -0.67, "bonded_neighbours_Å": {"P23": "Si27 2.31, Si12 2.31, Si11 2.32", "Si11": "P23 2.32, Si39 2.34, Si7 2.36, Si38 2.41"}, "loewdin_charges_e": {"P23": -0.15, "Si11": 0.15, "mean of all atoms": 0.04}, "moments_muB": {"cell": 1.0, "Si12": 0.55, "Si3": 0.46, "Si4": -0.45, "Si8": 0.44}, "gap_eV": {"r²SCAN+rVV10": 0.34, "HSE06-D3(BJ)": 0.65}, "dipole_e_Å": -0.26, "other_bonds_since_the_reactants": "Si7–Si11, Si11–Si38, Si11–Si39, Si12–P23 and P23–Si27 formed, and Si7–P23, Si11–Si12, Si11–Si27, P23–Si38 and P23–Si39 parted"}, {"state": "the path's end", "is": "a minimum", "energy_eV": -0.75, "bonded_neighbours_Å": {"P23": "Si12 2.30, Si27 2.33, Si11 2.33", "Si11": "P23 2.33, Si39 2.34, Si7 2.40, Si38 2.41"}, "loewdin_charges_e": {"P23": -0.16, "Si11": 0.17, "mean of all atoms": 0.04}, "moments_muB": {"cell": 1.0, "Si12": 0.55}, "gap_eV": {"r²SCAN+rVV10": 0.45, "HSE06-D3(BJ)": 0.8}, "dipole_e_Å": -0.35, "other_bonds_since_the_reactants": "Si7–Si11, Si11–Si38, Si11–Si39, Si12–P23 and P23–Si27 formed, and Si7–P23, Si11–Si12, Si11–Si27, P23–Si38 and P23–Si39 parted"}]}, "structures": {"about": "Positions in Å of the reacting groups and the atoms that hold them, with the vacuum along +z. The slab is periodic in its plane, so two bonded atoms may be printed a cell apart. The minima and saddles are r²SCAN+rVV10's.", "the path's start": "Si7 8.45 3.99 15.09; Si11 8.81 7.84 14.28; Si12 10.98 7.76 15.09; P23 7.97 5.81 13.59; Si27 7.87 9.89 13.70; Si38 5.87 5.87 12.44; Si39 9.78 5.82 12.15", "saddle 1": "Si7 8.58 3.81 14.69; Si11 8.89 7.46 14.01; Si12 10.98 7.72 15.18; P23 7.52 5.66 14.12; Si27 7.94 9.63 13.58; Si38 5.79 5.78 12.52; Si39 9.91 6.11 12.18", "saddle 2": "Si7 8.83 4.01 14.68; Si11 7.89 6.80 13.70; Si12 10.63 7.59 14.71; P23 7.95 5.76 15.70; Si27 7.83 9.38 13.55; Si38 5.89 6.00 12.49; Si39 9.76 6.01 12.35", "saddle 3": "Si7 8.91 4.25 14.63; Si11 8.02 6.34 13.58; Si12 10.56 7.37 14.56; P23 8.76 6.35 15.69; Si27 7.80 9.44 13.67; Si38 5.87 5.95 12.49; Si39 9.86 5.93 12.18", "the path's end": "Si7 8.45 3.97 15.05; Si11 7.96 5.88 13.68; Si12 10.73 7.80 14.76; P23 8.44 7.80 14.91; Si27 7.96 9.72 13.68; Si38 5.86 5.87 12.50; Si39 9.73 5.86 12.16"}, "notes_on_the_results": {"doubts": ["In at least one state a bare dimer is flat, with opposed spins, where the clean face's are buckled. ", "Intermediate 2 lies 0.95 eV above intermediate 1. No path up to it was converged, so a higher saddle may lie there.", "The program warned of the electronic state or energy of intermediate 1 (unconfirmed state).", "The program warned of the electronic state or energy of intermediate 2 (unconfirmed state).", "The program warned of the electronic state or energy of saddle 2 (unconfirmed state).", "The program warned of the electronic state or energy of intermediate 3 (unconfirmed state).", "The program warned of the electronic state or energy of intermediate 4 (unconfirmed state).", "The program warned of the electronic state or energy of intermediate 5 (unconfirmed state)."]}, "run_times": ["r²SCAN+rVV10 relaxation in our DFT code, with the learned potential PET-MAD choosing the steps, 5 runs (144 atoms): 223 to 601 s each on 16 vCPUs (AMD EPYC).", "r²SCAN+rVV10 single point in our DFT code, with a search for lower electronic states, 15 runs (144 atoms): 110 to 1,126 s each on 16 vCPUs (AMD EPYC, Intel Xeon).", "search for the step's paths with the learned potential PET-MAD and D3(BJ) (144 atoms): 5,298 s on 16 vCPUs (Intel Xeon).", "r²SCAN+rVV10 search for saddles and their ends in our DFT code, with the learned potential PET-MAD choosing the steps (144 atoms): 14,948 s on 16 vCPUs (AMD EPYC).", "rev-vdW-DF2 single point in our DFT code, with a search for lower electronic states (144 atoms): 283 s on 16 vCPUs (AMD EPYC).", "RPBE single point in our DFT code, with a search for lower electronic states (144 atoms): 257 s on 16 vCPUs (AMD EPYC).", "HSE06-D3(BJ) single point in our DFT code, with a search for lower electronic states (144 atoms): 26 s on one H200.", "rev-vdW-DF2 single points on 5 structures in our DFT code, with a search for lower electronic states (144 atoms): 1,293 s on 16 vCPUs (AMD EPYC).", "RPBE single points on 5 structures in our DFT code, with a search for lower electronic states (144 atoms): 790 s on 16 vCPUs (AMD EPYC).", "HSE06-D3(BJ) single points on 5 structures in our DFT code, with a search for lower electronic states (144 atoms): 111 s on one H200.", "r²SCAN+rVV10 force constants by finite differences in our DFT code, 6 runs (144 atoms): 1,148 to 1,634 s each on 16 vCPUs (AMD EPYC)."]}